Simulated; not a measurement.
{"formula": "AgZn3GaS5", "space_group": "P1", "property": "point defect", "of": {"defect": "Ag on Zn's site", "site": ["Zn", "1a", 0.0056, 0.7866, 0.407]}, "method": {"name": "HSE06 supercell at one k-point, with the atoms held where r²SCAN left them after a search in PBEsol, and corrected for its size", "program": "VASP 6.6.1, with our DFT code for the band gap and the permittivities, and pydefect 0.10.1 for the correction", "known_error": "This sort of defect wasn't checked systematically, but donors' levels deeper than 0.1 eV were 0.3 eV from measured ones on average, and anion vacancies' 0.5 eV; it binds localised holes less deeply than our study in r²SCAN, by up to 2 eV in the widest gaps."}, "notes": ["Where Ag has a partly filled d or f shell, its levels are less sure, since its structures and spins come from semilocal functionals, and a hybrid too can misplace such a shell.", "Only the nearest neighbours are listed, so longer bonds may be left out.", "The remaining notes are on the crystal's structure and ground state.", "r²SCAN puts Cu's and Ag's filled d levels too high, so such a compound's gap is typically 0.6 to 1.1 eV too narrow, and can close."], "caution": "Some of these results are doubtful; see the notes after them.", "structure": {"cell": {"a": 6.339, "b": 6.667, "c": 10.193, "alpha": 70.97, "beta": 90, "gamma": 89.96}, "sites": [["Ag", "1a", 0, 0, 0], ["Ag", "1a", 0.4981, 0.1329, 0.4015], ["Zn", "1a", 0.0056, 0.7866, 0.407], ["Zn", "1a", 0.0064, 0.4077, 0.1982], ["Zn", "1a", 0.497, 0.3434, 0.9973], ["Zn", "1a", 0.5087, 0.9243, 0.8072], ["Zn", "1a", 0.512, 0.5241, 0.6027], ["Zn", "1a", 1.0029, 0.596, 0.8029], ["Ga", "1a", 0.0052, 0.1915, 0.6002], ["Ga", "1a", 0.5057, 0.7268, 0.2027], ["S", "1a", 0.1007, 0.1283, 0.4016], ["S", "1a", 0.1356, 0.5154, 0.6051], ["S", "1a", 0.1349, 0.3567, 1.0011], ["S", "1a", 0.1393, 0.9303, 0.784], ["S", "1a", 0.1457, 0.7206, 0.2161], ["S", "1a", 0.6025, 0.9985, 0.0085], ["S", "1a", 0.6338, 0.6, 0.7976], ["S", "1a", 0.6369, 0.7737, 0.4], ["S", "1a", 0.6377, 0.4181, 0.1877], ["S", "1a", 0.6456, 0.1926, 0.6179]], "relaxed_in": "r²SCAN", "starting_structure": "a calculated one from the Materials Project"}, "values": {"host_band_gap_eV": 2.85, "stable_charges": [0, -1], "further_charges_may_be_stable": true, "transition_levels": [{"charges": "0/-1", "above_valence_band_eV": 0.44, "below_conduction_band_eV": 2.41}]}, "ground_state": {"method": "r²SCAN", "program": "our DFT code", "energy_above_hull_meV_per_atom": 13, "magnetic_order": "none"}, "notes_on_the_results": {"notes": ["Charges from +1 to −3 were calculated, in a supercell of 80 atoms whose images lie 12.0 Å apart. There, at one mean-value k-point, away from Γ, VASP relaxed 18 defect structures with PBEsol, and then, with r²SCAN, the best at each charge that the defect held. A relaxation stops, often at its first step in the second functional, once it is predicted to gain under 4 meV more in the first or 8 meV in the second, and that gain is counted. One that runs out of steps may have up to 50 meV left. The size correction (after Kumagai and Oba) uses a static permittivity of 8.5 to 8.9 by axis. Of three sites it is on the one that is lowest at a charge of −1, by 0.14 and 0.24 eV in PBEsol. Its other charges were started only there, and on another site its levels may differ. Of the six sites that Zn has, only three were calculated.", "VASP then ran HSE06 on three of the defect's structures and on the perfect cell, with the atoms held. Those are the states that were stable in r²SCAN or might become so, with any other spin that lay lowest in PBEsol but that neither of the two could hold, and the hybrid hasn't tested any other charge. The valence-band top is the perfect cell's highest level, moved by r²SCAN's step from its k-point to the true top, and the gap of 2.9 eV is HSE06's by our DFT code.", "As the Fermi level rises through the gap, the defect's charge goes from 0 to −1. (0/−1) lies 0.44 eV above the valence-band top and 2.41 eV below the conduction-band bottom. No positive state was found to be stable in the gap (but no starting structure put a second hole into the first one's distortion).", "Counting from the valence-band top, the study from r²SCAN's energies, in the same gap, has (0/−1) at 0.66 eV. That study's energy at a charge of 0 isn't plain r²SCAN's, whose self-interaction tends to spread a carrier. The trapped hole's energy is taken from its orbital, as calculated in the same structure without that carrier.", "At a charge of −1, it has 4 S at 2.49 to 2.52 Å, where Zn had 4 S at 2.31 to 2.38 Å. At a charge of 0, with one unpaired electron and 48% of the atoms' spin on one S and one Ag, it has 4 S at 2.44 to 2.51 Å, where Zn had 4 S at 2.31 to 2.38 Å.", "With self-interaction taken out, the study in r²SCAN traps a hole 0.66 eV from the valence-band top, at a charge of 0. Methods can differ by half an eV or more on such a carrier, even on one structure.", "HSE06 often makes so wide a gap too narrow, by a few tenths of an eV or, in the widest, by over 2 eV, so levels may lie further from one edge or both than is given, and one just inside the true gap may be missed."]}, "run_times": {"this_property": ["Our DFT code, r²SCAN single point (20 atoms, 24 k-points): 15 s on 4 vCPUs (AMD EPYC 9R45).", "Our DFT code, HSE06 single point (20 atoms, 24 k-points): 3.4 min on 16 vCPUs (AMD EPYC).", "Our DFT code, r²SCAN single point with band energies (20 atoms, 75 k-points, bands at 4 k-points): 51 s on 4 vCPUs (AMD EPYC 9R45).", "Our DFT code, r²SCAN DFPT Γ-point phonons, permittivity and Born charges with their ground state (20 atoms, 36 k-points, further k-points of its own for the field's response): 3.8 min on 16 vCPUs (AMD EPYC).", "pydefect, finite-size charge corrections, 26 runs: 2 to 3 s each on 4 vCPUs, summing to 57 s.", "Its runs, timed or not, include those on the perfect crystal, and the semilocal search for the defect's structures."]}}